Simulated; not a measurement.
{"formula": "Ca4Ti3O10", "space_group": "I4/mmm", "property": "lattice thermal conductivity", "of": {"temperature_K": 300}, "method": {"name": "harmonic phonons by finite displacements in r²SCAN", "program": "Our DFT code for the forces and phonopy 4.13 for the interpolation, with our own scripts for the force constants and sums", "known_error": "In our tests of r²SCAN, 11 of 136 crystals with a measured structure had an imaginary mode, and in 7 crystals whose lowest mode was at 20i to 73i cm⁻¹, VASP's lay within 9 cm⁻¹ of it."}, "notes": ["Wavevectors q are in the reciprocal axes of the conventional cell.", "The remaining notes are on the crystal's structure and ground state.", "The gap in r²SCAN is typically 20 to 30% too narrow, by our tests."], "caution": "The crystal's structure or ground state is in some doubt; see the notes after the results.", "structure": {"cell": {"a": 3.847, "c": 27.157}, "sites": [["Ca", "4e", 0, 0, 0.2968], ["Ca", "4e", 0, 0, 0.4309], ["Ti", "2a", 0, 0, 0], ["Ti", "4e", 0, 0, 0.1435], ["O", "4c", 0, 0.5, 0], ["O", "4e", 0, 0, 0.0709], ["O", "4e", 0, 0, 0.2141], ["O", "8g", 0, 0.5, 0.1418]], "relaxed_in": "r²SCAN", "starting_structure": "a calculated one from the Open Quantum Materials Database"}, "values": {"conductivity_W_per_m_K": null}, "ground_state": {"method": "r²SCAN", "program": "our DFT code", "energy_above_hull_meV_per_atom": 51, "magnetic_order": "none"}, "notes_on_the_results": {"notes": ["No conductivity was calculated, since the Boltzmann equation needs every phonon to be real.", "There are imaginary modes at 4 of the 4 wavevectors that were calculated. The lowest calculated mode is 205i cm⁻¹ at q = (1/2, 1/2, 0). It has 100% of its kinetic energy on O, and moves the atoms mostly perpendicular to c. O moves furthest. So the crystal would distort at 0 K, unless zero-point motion prevents it. Heat can make such a structure stable, which harmonic phonons can't show.", "The remaining notes are on the crystal's structure and ground state.", "Another structure of this formula, one from the Materials Project in space group Pbca, lies 44 meV per atom below the crystal."]}, "run_times": {"this_property": ["Our DFT code, r²SCAN single point (17 atoms, 200 k-points): 18 s on 4 vCPUs (AMD EPYC).", "Our DFT code, r²SCAN single point, 51 runs: from 12 s (17 atoms, 200 k-points) to 46 s (34 atoms, 100 k-points) on 16 vCPUs (AMD EPYC), summing to 25 min.", "Our DFT code, r²SCAN DFPT permittivity and Born charges with their ground state (17 atoms, 81 k-points, further k-points of its own for the field's response): 21 s on 16 vCPUs (AMD EPYC).", "phonopy, phonon spectrum and thermal properties from given force constants (17 atoms): 6 s on 4 vCPUs (AMD EPYC).", "phonopy, phonon density of states from given force constants (17 atoms): 3 s on 4 vCPUs (AMD EPYC).", "Together these used 6.9 vCPU-hours."]}}